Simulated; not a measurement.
{"formula": "NaAlSiO4", "space_group": "Pca2_1", "property": "electric field gradients and quadrupole couplings", "method": {"name": "r²SCAN", "program": "dft", "known_error": "In our tests on 74 crystals, 83 quadrupole couplings of various elements lay typically 10% from the measured ones, and within 25% four times in five, though small ones can be far off."}, "notes": ["The gradients are for atoms at rest. Vzz is the tensor's principal value of largest size. A coupling is the size of eQVzz/h, for the isotope's tabulated quadrupole moment Q (Stone, IAEA, INDC(NDS)-0833, 2021). A site's number counts its element's sites in the structure's order.", "The remaining notes are on the crystal's structure and ground state.", "The gap in r²SCAN is typically 20 to 30% too narrow, by our tests."], "caution": "Some of these results are doubtful; see the notes after them.", "values": {"sites": {"Na1": {"Vzz_1e21_V_per_m2": 0.94, "asymmetry": 0.94, "isotope": "23Na", "quadrupole_coupling_size_MHz": 2.35, "highest_NQR_line_MHz": 1.34}, "Na2": {"Vzz_1e21_V_per_m2": 1.23, "asymmetry": 0.36, "isotope": "23Na", "quadrupole_coupling_size_MHz": 3.1, "highest_NQR_line_MHz": 1.58}, "Al1": {"Vzz_1e21_V_per_m2": 0.29, "asymmetry": 0.35, "Vzz_axis": "at 46° to its shortest bond (to O)", "isotope": "27Al", "quadrupole_coupling_size_MHz": 1.03, "highest_NQR_line_MHz": 0.302}, "Al2": {"Vzz_1e21_V_per_m2": 0.22, "asymmetry": 0.62, "Vzz_axis": "at 58° to its shortest bond (to O)", "isotope": "27Al", "quadrupole_coupling_size_MHz": 0.79, "highest_NQR_line_MHz": 0.222}, "Si1": {"Vzz_1e21_V_per_m2": -0.52, "asymmetry": 0.58}, "Si2": {"Vzz_1e21_V_per_m2": 0.35, "asymmetry": 0.66}, "O1": {"Vzz_1e21_V_per_m2": 5.71, "asymmetry": 0.24, "isotope": "17O", "quadrupole_coupling_size_MHz": 3.53, "highest_NQR_line_MHz": 1.05}, "O2": {"Vzz_1e21_V_per_m2": 5.72, "asymmetry": 0.26, "isotope": "17O", "quadrupole_coupling_size_MHz": 3.54, "highest_NQR_line_MHz": 1.05}, "O3": {"Vzz_1e21_V_per_m2": 5.82, "asymmetry": 0.22, "isotope": "17O", "quadrupole_coupling_size_MHz": 3.61, "highest_NQR_line_MHz": 1.07}, "O4": {"Vzz_1e21_V_per_m2": 5.79, "asymmetry": 0.33, "isotope": "17O", "quadrupole_coupling_size_MHz": 3.59, "highest_NQR_line_MHz": 1.05}, "O5": {"Vzz_1e21_V_per_m2": 5.95, "asymmetry": 0.38, "isotope": "17O", "quadrupole_coupling_size_MHz": 3.68, "highest_NQR_line_MHz": 1.08}, "O6": {"Vzz_1e21_V_per_m2": 5.89, "asymmetry": 0.19, "isotope": "17O", "quadrupole_coupling_size_MHz": 3.65, "highest_NQR_line_MHz": 1.09}, "O7": {"Vzz_1e21_V_per_m2": 5.87, "asymmetry": 0.18, "isotope": "17O", "quadrupole_coupling_size_MHz": 3.63, "highest_NQR_line_MHz": 1.08}, "O8": {"Vzz_1e21_V_per_m2": 6.2, "asymmetry": 0.36, "isotope": "17O", "quadrupole_coupling_size_MHz": 3.84, "highest_NQR_line_MHz": 1.12}}}, "structure": {"cell": {"a": 10.259, "b": 5.16, "c": 13.999}, "sites": [["Na", "4a", 0.0243, 0.0487, 0], ["Na", "4a", 0.2123, 0.5582, 0.2476], ["Al", "4a", 0.0274, 0.9404, 0.7491], ["Al", "4a", 0.2203, 0.5472, -0.003], ["Si", "4a", 0.0312, 0.4412, 0.6224], ["Si", "4a", 0.2225, 0.0468, 0.3741], ["O", "4a", 0.0024, 0.856, 0.1515], ["O", "4a", -0.0075, 0.6241, 0.7124], ["O", "4a", 0.0575, 0.4882, 0.0296], ["O", "4a", 0.0708, 0.9875, 0.3482], ["O", "4a", 0.1837, 0.483, 0.5975], ["O", "4a", 0.1908, 0.9628, 0.7825], ["O", "4a", 0.2632, 0.8754, 0.4667], ["O", "4a", 0.2444, 0.3517, 0.3979]], "relaxed_in": "r²SCAN", "starting_structure": "a measured one from the Crystallography Open Database"}, "ground_state": {"method": "r²SCAN", "program": "dft", "energy_above_hull_meV_per_atom": 0, "magnetic_order": "none"}, "notes_on_the_results": {"notes": ["By Löwdin's projections, Al1's p orbital along the axis of Vzz holds 0.39 electrons, and the two across it 0.39 each on average; Al2's p orbital along the axis of Vzz holds 0.38 electrons, and the two across it 0.39 each on average. These counts move charge from anions to cations, so they compare only between sites with like neighbours, and to about 0.03 electron. In our tests an imbalance of under 0.2 electron followed the gradient poorly.", "Where the asymmetry is near 1, Vzz's sign and axis say little."]}, "run_times": {"this_property": ["r²SCAN single point with electric field gradients (56 atoms, 60 k-points): 27 s on 16 vCPUs (AMD EPYC).", "r²SCAN single point (56 atoms, 60 k-points): 44 s on 16 vCPUs (AMD EPYC).", "Together these used 19 vCPU-minutes."]}}